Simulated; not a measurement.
{"title": "Diffusion of Ir through β-W, as an interstitial", "series": ["Guests in β-W, between the sites", "Ir in elemental metals, between the sites"], "method": "Plane-wave PAW DFT in our DFT code, in a neutral periodic cell of the ideal crystal, of fixed size, at 0 K, with no zero-point energy or spin–orbit coupling. The learned potential PET-OMat-S 1.0 proposed starting structures, and gives none of the values. r²SCAN relaxed them with quicker settings: a 2×2×2 k-mesh, a smearing of 0.2 eV, coarser grids, larger cores for a host's late metals, and plane waves that fade out around 390 eV. r²SCAN's energies are single points at those structures, on a 5×5×5 mesh (interpolated from a coarser one) with that cutoff at 570 eV and a search for lower electronic and magnetic states, and are extrapolated from a smearing of 0.1 eV to none. PBEsol, RPBE and optB86b-vdW gave single points on the coarse mesh, with spin only where r²SCAN has moments and with those structures stretched to each one's own lattice, and take r²SCAN's correction for the mesh.", "search": "The potential found 6 forms and tried 27 paths between them. r²SCAN then made 11 relaxations, screened the saddles that could matter by single points, and made 3 climbing-image elastic bands, from bent starts. No saddle's vibrations were calculated. The search lets the guest push out a host atom that stays near, but adds no other defect to the ideal crystal. This is diffusion through the perfect lattice, while in a real film grain boundaries are often much faster.", "definitions": "The migration barrier is the highest saddle of the lowest path found on which the guest can travel without end, over the defect's lowest form. The highest saddle over the guest's own element is the solution energy plus the barrier. The guest comes from face-centred cubic Ir. A relaxation volume is by how much the defect would swell a free crystal, and directions are on the conventional cell's three axes.", "known_errors": "Against measurements, the main method's activation energies, by the lower of both routes, were 24% off on average (0.28 eV, and at worst 56% too low, for Ni in Zr) for 5 fast diffusers in Ti and Zr. Differences between guests in one host were off by 0.26 eV, which is 26% of their mean size, and 6 of the 6 over 0.3 eV had the right sign. That misses our mark for the values. The barrier wasn't checked apart from the other terms. In tests, a final mesh 1.6 times as dense moved 9 barriers by 0.01 eV on average (0.4% of their size, and 0.03 eV at most), and 21 vacancies' formation energies by 0.03 eV on average (1.4% of their size, and 0.13 eV at most). Cells of twice the size moved 14 barriers by 0.09 eV on average (3.0% of their size, and 0.39 eV at most), and 12 vacancies' formation energies by 0.07 eV on average (2.3% of their size, and 0.29 eV at most). VASP in our DFT code's place moved 7 barriers by 0.01 eV on average (0.3% of their size, and 0.02 eV at most), and 4 vacancies' formation energies by 0.01 eV on average (0.3% of their size, and 0.02 eV at most). The search can miss a lower path or form. Of 53 routes that a test searched again, twice as hard and with other potentials, 4 ended with a saddle or a resting form over 0.1 eV lower, and 2 with one that much higher, by up to 23% of the barrier. ", "host": {"name": "β-W", "structure": "A15 (the β phase)", "space_group": "Pm-3n (223)", "r²SCAN lattice constants, Å": [5.054, 5.054, 5.054], "r²SCAN bulk modulus, GPa": 314, "supercell": "128 sites, at least 14.29 Å from their images"}, "values": {"migration barrier, eV": {"r²SCAN": 0.51, "PBEsol": 0.47, "RPBE": 0.51, "optB86b-vdW": 0.47}, "solution energy, eV": {"r²SCAN": 7.0, "PBEsol": 6.9, "RPBE": 6.51, "optB86b-vdW": 6.67}, "highest saddle over the guest's own element, eV": {"r²SCAN": 7.51, "PBEsol": 7.37, "RPBE": 7.02, "optB86b-vdW": 7.14}, "highest saddle over the guest on a host's site, eV": {"r²SCAN": 8.05, "PBEsol": 7.91, "RPBE": 7.51, "optB86b-vdW": 7.66}, "directions": "That barrier is for travel in all three dimensions.", "agreement": "r²SCAN, PBEsol, RPBE and optB86b-vdW put the migration barrier from 0.47 to 0.51 eV, a spread of 8% of r²SCAN's value."}, "rates": {"about": "Each is log₁₀ of a rate in s⁻¹, as ν exp(−E/kT) with that functional's energy. ν is 2.8 THz, the frequency in a sine-shaped well of the limiting hop's r²SCAN height, length and mass. That leaves out the entropy and the number of equivalent hops, which can add two or more decades, and an error of 0.1 eV is 0.75 decades at 400 °C.", "one interstitial's passages over the highest saddle": {"100 °C": {"r²SCAN": 5.5, "PBEsol": 6.2, "RPBE": 5.6, "optB86b-vdW": 6.0}, "400 °C": {"r²SCAN": 8.6, "PBEsol": 9.0, "RPBE": 8.6, "optB86b-vdW": 8.9}, "800 °C": {"r²SCAN": 10.0, "PBEsol": 10.3, "RPBE": 10.1, "optB86b-vdW": 10.2}}}, "the lowest form, in r²SCAN": {"form": "The guest lies off the sites, 1.78 Å from the nearest.", "guest's nearest atoms' distances, Å": {"W": [2.35, 2.35, 2.35, 2.4, 2.4]}, "guest's Bader charge, e": -1.47, "guest's Bader volume, Å³": 17.6, "guest's moment, μB": 0.0, "relaxation volume, Å³": 23.5, "atoms around the guest (x y z from it, Å)": "W 1.66 -0.01 1.66; W -0.01 1.66 -1.66; W -1.66 -1.66 0.00; W 1.38 -1.39 -1.39; W -1.39 1.38 1.39; W 2.52 1.26 -1.30; W 1.26 2.52 1.30; W -1.27 -1.30 -2.53; W -2.54 1.29 -1.26; W 1.29 -2.54 1.26; W -1.30 -1.27 2.53"}, "the highest saddle, in r²SCAN": {"on a hop in which": "the guest moves 1.27 Å", "guest's nearest atoms' distances, Å": {"W": [2.23, 2.33, 2.43, 2.55, 2.66, 2.73, 2.8, 2.84]}, "guest's Bader charge, e": -1.44, "guest's Bader volume, Å³": 17.3, "guest's moment, μB": 0.0, "relaxation volume, Å³": 23.0, "atoms around the guest (x y z from it, Å)": "W 2.16 0.56 -0.02; W -1.71 0.34 -1.55; W -1.62 -1.04 1.48; W -1.51 1.60 1.30; W -0.13 -2.28 -1.37; W 1.15 -2.16 1.20; W 1.20 0.34 2.51; W 1.19 0.35 -2.56; W -0.10 2.82 -1.31; W 1.19 2.84 1.22"}, "path": {"about": "Energies here are r²SCAN's with the quicker settings, over form A, which is the lowest with the final ones. These hops can be repeated without end, and each round advances the guest by 2.53 Å along [1 0 0] on average.", "forms": {"A": {"energy, eV": 0.0, "form": "The guest lies off the sites, 1.78 Å from the nearest."}, "B": {"energy, eV": 0.53, "form": "The guest lies off the sites, 1.18 Å from the nearest. Empty or shared site: W (1.2 Å from the guest). An atom of W lies off the sites, 2.23 Å from the guest."}}, "hops": [{"from": "A", "to": "B", "in which": "the guest moves 1.27 Å", "top, eV": 0.51}, {"from": "B", "to": "A", "in which": "the guest moves 1.27 Å", "top, eV": 0.51}]}, "run_times": ["r²SCAN relaxation of the perfect supercell, in our DFT code (128 atoms): 149 s on 16 vCPUs (AMD EPYC).", "r²SCAN single points at the full cutoff, on the fine mesh with a search for lower electronic states, and on the coarse mesh, in our DFT code, 3 runs (128 to 129 atoms): 57 to 62 s each on one H100.", "single points in PBEsol, RPBE, optB86b-vdW, in our DFT code, 2 runs (128 to 129 atoms): 12 to 20 s each on one H100.", "relaxations of a reference crystal or molecule in each functional, in our DFT code, 6 runs (1 to 8 atoms): 8 to 31 s each on 8 vCPUs (AMD EPYC, AMD EPYC 9755).", "a search for forms and paths with the learned potential PET-OMat-S 1.0, which only proposes structures (129 atoms): 603 s on 8 vCPUs (AMD EPYC).", "a stretch of the search for the lowest path, which is many r²SCAN relaxations and elastic bands, in our DFT code (129 atoms): 169 s on one H100."]}